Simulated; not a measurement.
{"formula": "LaYSc2", "space_group": "Amm2", "property": "relaxed structure and formation energy", "method": {"name": "r²SCAN", "program": "dft", "known_error": "On alloys and other crystals with few anions or none in our tests, it missed measured formation enthalpies by 0.05 eV per atom and volumes by 1.5% on average. Its competing phases and elements may have used any of our builds. Put on one zero, their energies agreed within 0.13 meV per atom in nine of ten, but about one magnetic run in fifty ended in another state."}, "notes": ["A learned potential took the relaxation's first steps, and DFT finished it. No distortion of lower symmetry was looked for, except any that an order of spins or orbitals brings, so the crystal may be unstable against one.", "The hull is built from a list of measured and predicted phases of these elements, in the same method. Most of those were relaxed by a learned potential and then loosely by DFT, which in a few left the potential's cell as it was.", "In our tests the cohesive energies of 22 transition metals missed by 0.4 eV per atom on average, and a compound carries its elements' errors in proportion.", "The states at the Fermi level are averaged over about 0.1 eV.", "A label such as Sc1 counts that element's sites, in the structure's order.", "The formation energy is relative to double hcp La, hcp Y (ferromagnetic in r²SCAN, unlike the real metal; the moments lower that metal by about 40 meV per Y atom) and hcp Sc (ferromagnetic in r²SCAN, unlike the real metal; the moments lower that metal by about 40 meV per Sc atom).", "Our list of phases has no other structure of this formula, so none was compared.", "r²SCAN can give a metal moments that are too large, or that the real one lacks, and can choose the wrong order."], "caution": "Some of these results are doubtful; see the notes after them.", "values": {"formation_energy_eV_per_atom": 0.071, "energy_above_hull_meV_per_atom": 71, "cohesive_energy_eV_per_atom": 3.96, "band_gap_eV": 0.0, "states_at_fermi_level_per_eV_per_atom": 1.01, "unenhanced_sommerfeld_coefficient_mJ_per_K2_per_mol_of_atoms": 2.37, "density_g_per_cm3": 4.32, "volume_Å3_per_atom": 30.53, "magnetic_order": "antiferromagnetic", "kind_of_order_is_decided_in_this_method": true, "net_moment_μB_per_formula_unit": 0.0, "dimensions_of_bonding": 3, "is_polar": true, "nearest_neighbours_Å": {"Sc–Sc": 3.15, "Y–Sc": 3.42, "La–La": 3.46}, "neighbours": {"La": "2 La at 3.46 Å, 7 Sc (2 at 3.48, 1 at 3.49 and 4 at 3.51 Å) and 4 Y at 3.88 Å", "Y": "7 Sc (2 at 3.42, 4 at 3.48 and 1 at 3.57 Å), 2 Y at 3.46 Å and 4 La at 3.88 Å", "Sc1": "4 Sc (2 at 3.15 and 2 at 3.46 Å), 4 Y at 3.48 Å and 3 La (2 at 3.48 and 1 at 3.49 Å)", "Sc2": "4 Sc (2 at 3.15 and 2 at 3.46 Å), 3 Y (2 at 3.42 and 1 at 3.57 Å) and 4 La at 3.51 Å"}, "lowest_mixture_of_other_formulas": [{"formula": "Sc", "share_of_atoms": 0.5}, {"formula": "La", "share_of_atoms": 0.25}, {"formula": "Y", "share_of_atoms": 0.25}], "energy_above_that_mixture_meV_per_atom": 71}, "structure": {"cell": {"a": 5.414, "b": 3.461, "c": 13.033}, "sites": [["La", "2a", 0, 0, 0], ["Y", "2b", 0.5, 0, 0.3338], ["Sc", "2a", 0, 0, 0.732], ["Sc", "2b", 0.5, 0, 0.6079]], "relaxed_in": "r²SCAN", "before_relaxation": {"source": "a calculated one from the Alexandria database", "space_group": "Amm2", "cell": {"a": 5.337, "b": 3.436, "c": 12.949}, "sites": [["La", "2a", 0, 0, 0], ["Y", "2b", 0.5, 0, 0.3366], ["Sc", "2a", 0, 0, 0.7322], ["Sc", "2b", 0.5, 0, 0.6105]]}}, "notes_on_the_results": {"notes": ["In its magnetic order, a distortion strains the crystal by up to 0.3% and shifts atoms by up to 0.01 Å, which is averaged out in the structure that is given."]}, "run_times": {"relaxation_and_ground_state": ["The learned potential PET-MAD, first guess at the structure, which DFT may not use (4 atoms): 12 s on 4 vCPUs (AMD EPYC).", "r²SCAN single point, 8 runs: from 9 s (4 atoms, 320 k-points, light settings) to 98 s (8 atoms, 160 k-points, spin-polarised, light settings) on 4 vCPUs (AMD EPYC), summing to 5.3 min.", "r²SCAN single point, 6 runs (8 atoms, spin-polarised, light settings): from 20 s (160 k-points) to 42 s (192 k-points) on 16 vCPUs (AMD EPYC), summing to 2.9 min.", "r²SCAN relaxation, 9 runs (spin-polarised): from 26 s (4 atoms, 360 k-points, 5 steps) to 3.3 min (8 atoms, 1,152 k-points, 4 steps) on 16 vCPUs (AMD EPYC), summing to 12 min.", "r²SCAN single point with band energies (8 atoms, 1,152 k-points, bands at 270 k-points, spin-polarised): 1.9 min on 16 vCPUs (AMD EPYC).", "Together these used 4.8 vCPU-hours."]}}